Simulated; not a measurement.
{"formula": "MgNbMoO6", "space_group": "P4_2nm", "property": "magnetic ground state among collinear orders", "method": {"name": "r²SCAN+U (U = 2.7 eV on Mo)", "program": "dft", "known_error": "On oxides and halides with a U in our tests, it told rightly whether a magnet has a net moment or is an antiferromagnet in 158 of 184, missed measured ordered moments by 0.3 μB on average, and gave an order to 10 of 11 that really have none. Its competing phases and elements may have used one too. Put on one zero, their energies agreed within 0.13 meV per atom in nine of ten, but about one magnetic run in fifty ended in another state."}, "notes": ["The moments are spins alone, and a site's is that within a sphere whose radius is about 0.4 of its atom's shortest bond. That holds only a third to three quarters of a 4d or 5d ion's spin.", "A label such as O3 counts that element's sites, in the structure's order.", "The gap in r²SCAN+U may be too narrow, but a U on Mo or W can also open a gap in a crystal that is really a metal.", "A U can give moments to a compound with one d electron that really has none, as it does the metal SrVO₃, and VO₂, whose ions really pair."], "caution": "Some of these results are doubtful; see the notes after them.", "structure": {"cell": {"a": 4.653, "c": 9.337}, "sites": [["Mg", "2a", 0, 0, 0], ["Nb", "2a", 0, 0, 0.3415], ["Mo", "2a", 0, 0, 0.6679], ["O", "4c", 0.1928, 0.1928, 0.4974], ["O", "4c", 0.2035, 0.2035, 0.8252], ["O", "4c", 0.2116, 0.2116, 0.1734]], "relaxed_in": "r²SCAN+U (U = 2.7 eV on Mo)", "starting_structure": "a calculated one from the Alexandria database"}, "values": {"magnetic_order": "ferromagnetic", "kind_of_order_is_decided_in_this_method": false, "net_moment_μB_per_formula_unit": 1.0, "magnetisation_T": 0.12, "site_moments_μB": {"Mo": 0.55, "O3": -0.04}, "list_of_orders": [{"order": "parallel spins", "energy_meV_per_magnetic_atom": 0}, {"order": "spins opposed in none of the Mo–Mo pairs at 4.65 Å, half at 5.71 Å and none at 6.58 Å", "energy_meV_per_magnetic_atom": 0.1}, {"order": "spins opposed in none of the Mo–Mo pairs at 4.65 Å, all at 5.71 Å and none at 6.58 Å", "energy_meV_per_magnetic_atom": 0.3}, {"order": "spins opposed in all of the Mo–Mo pairs at 4.65 Å, half at 5.71 Å and none at 6.58 Å", "energy_meV_per_magnetic_atom": 0.5}]}, "ground_state": {"method": "r²SCAN+U", "program": "dft", "energy_above_hull_meV_per_atom": 55}, "notes_on_the_results": {"notes": ["By their coarse meshes of k-points, the list's energies can be several meV off.", "The magnetic order is undecided, since the lowest states are too close to rank with confidence. One of them has opposed spins and no net moment, and the values are for another.", "This is the lowest state found from nine collinear starts. The list's distances and energies, per Mo, are from rougher runs with fewer k-points, on the structure relaxed from parallel spins. With the full k-points, and relaxed only where that promised a gain, the best other state of short period (spins opposed in none of the pairs at 4.65 Å, all at 5.71 Å and none at 6.58 Å) lies 0.3 meV per Mo higher. An order that turns over less often, as with two layers up and two down, or unevenly, as with one spin in four, lies closer to parallel spins, at +0.1 meV per Mo with the full k-points, but isn't counted as the best other state. The gap depends on the order: in r²SCAN+U and on the same k-points, another state, with opposed spins and no net moment, has a gap that is 0.22 eV wider. In the rougher runs, an opposed order at +2.1 meV per Mo has a gap in r²SCAN+U that is 0.29 eV wider than parallel spins'. The list leaves out further states, from +1.1 up.", "The electrons with a U may settle in several states, and this is the lowest that a search found in this cell."]}}